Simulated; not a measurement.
{"formula": "BaDy2PdO5", "space_group": "P4/mbm", "property": "point defect", "of": {"defect": "Ba vacancy"}, "method": {"name": "r²SCAN supercell at one k-point, searched from several starting structures in PBEsol, corrected for its size, and set against HSE06's band edges", "program": "VASP 6.6.1, with our DFT code for the band edges and the permittivity, and pydefect 0.10.1 for the correction", "known_error": "This sort of defect wasn't checked systematically, but donors' levels deeper than 0.1 eV were 0.4 eV from measured ones on average, and anion vacancies' 0.6 eV, and localised holes were up to 0.8 eV too deep; formation energies were 0.5 eV off for Schottky and Frenkel pairs, nearly all in halides, and a like calculation of neutral oxygen vacancies was 0.8 eV off."}, "notes": ["Aligned by the mean electrostatic potential, HSE06's valence-band top lies 0.80 eV below r²SCAN's, and its conduction-band bottom 0.60 eV above r²SCAN's, whose gap is 2.49 eV with the supercell's settings. The 4f electrons of Dy are held in the core, so any band edge, level or trapping that they would bring is left out. Unless it is said below, a deep level stays put while those edges move, so its depth changes by that edge's shift.", "At a charge of 0 or above, the vacancy's holes can bond the anions around it in many ways. So further starting structures brought those anions together, or moved one towards the empty site. The most promising new structures, if any, were also relaxed in r²SCAN, and count where it finds them clearly lower. A still lower one isn't ruled out.", "Only the nearest neighbours are listed, so longer bonds may be left out. In such a compound of Pd, HSE06's gap may be too wide as well as too narrow, and the levels' depths err with it. The edges' error also passes into the formation energies of charged states, and of those with a shallow or localised carrier.", "The remaining notes are on the crystal's structure and ground state.", "Dy is calculated as trivalent, with its 4f electrons held in the core, so their moment and levels are left out. Its PAW file is pslibrary's, regenerated with an added f projector that was set by agreement with VASP.", "The gap in r²SCAN is usually too narrow, but the 4f levels that are left out, above all Pr's and Tb's, can really lie inside a wide gap, and make the real one narrower still."], "caution": "Some of these results are doubtful; see the notes after them.", "values": {"host_band_gap_eV": 3.89, "stable_charges": [0, -1, -2], "further_charges_may_be_stable": true, "transition_levels": [{"charges": "0/-1", "above_valence_band_eV": null, "below_conduction_band_eV": null}, {"charges": "-1/-2", "above_valence_band_eV": 0.85, "below_conduction_band_eV": 3.04, "kind": "hole localised at the defect"}], "formation_energy_with_fermi_level_at_valence_band_top_eV": {"0": null, "-1": 3.72, "-2": 4.57}, "formation_energy_with_fermi_level_in_mid_gap_eV": 0.68, "growth_for_these_energies": {"favours_the_defect": "most", "chemical_potentials_from_elements_at_0_K_eV": {"Ba": -5.02}, "in_equilibrium_with": ["O₂ gas at 1000 K and 1 bar", "solid Dy₂O₃ from the Materials Project", "solid DyPd₂O₄ (structure by analogy)"]}, "opposite_growth": {"chemical_potentials_from_elements_at_0_K_eV": {"Ba": -4.29}, "in_equilibrium_with": ["elemental Pd", "solid Dy₂O₃ from the Materials Project", "solid Ba₂PdO₃ from the Materials Project"], "adds_to_formation_energy_eV": 0.73}, "unpaired_electrons": {"-1": 1, "-2": 0}, "capture_of_a_carrier": {"charge_before": -1, "captures": "electron", "zero_phonon_line_eV": 3.04, "relaxation_energy_eV": 0.68, "mean_phonon_energy_meV": 65, "huang_rhys_factor": 10.4, "classical_barrier_to_nonradiative_capture_eV": 2.06, "emission_peak_if_radiative_eV": 2.36, "emission_width_at_300_K_eV": 0.54}}, "structure": {"cell": {"a": 6.512, "c": 5.855}, "sites": [["Ba", "2a", 0, 0, 0], ["Dy", "4h", 0.1731, 0.6731, 0.5], ["Pd", "2d", 0, 0.5, 0], ["O", "2b", 0, 0, 0.5], ["O", "8k", 0.3591, 0.8591, 0.259]], "relaxed_in": "r²SCAN", "starting_structure": "a measured one from the Crystallography Open Database"}, "ground_state": {"method": "r²SCAN", "program": "our DFT code", "energy_above_hull_meV_per_atom": 0, "magnetic_order_without_4f_moments": "none"}, "notes_on_the_results": {"notes": ["Charges from +2 to −2 were calculated, in a supercell of 72 atoms whose images lie 10.9 Å apart. There, at one mean-value k-point, away from Γ, VASP relaxed 22 defect structures with PBEsol, and then, with r²SCAN, the best at each charge that the defect held. A relaxation stops, often at its first step in the second functional, once it is predicted to gain under 4 meV more in the first or 8 meV in the second, and that gain is counted. One that runs out of steps may have up to 50 meV left. The size correction (after Kumagai and Oba) uses a static permittivity of 23.", "The level (0/−1) isn't given: a further hole may well be held like the one before it, but this method can't show how deeply. At the level (−1/−2) the hole is localised on a single Pd (one with 4 O neighbours). Its energy is taken from the orbital that it empties, in the distorted cell with that orbital filled, since r²SCAN would spread it out, and moves with the valence-band top from r²SCAN to HSE06. It isn't known whether the defect can turn positive.", "At a charge of −2, its 10 nearest O (at first 2.93 Å away) move about 0.1 Å outwards, and its 4 nearest Pd (at first 3.26 Å away) move about 0.05 Å inwards. At a charge of −1 the defect has the localised hole. 53% of its orbital is on one Pd, with 32% in all on two O nearby. The Pd's 4 bonds to O, of 2.00 Å, shorten by between 0.00 and 0.08 Å.", "At a charge of 0 it or the atoms near it can rearrange, but the best such structure that was found misses being stable by 0.29 eV where it comes nearest: one O atom nearby moves 1.3 Å towards the site, and then has 1 O at 1.56 Å.", "At a charge of −1 the defect can capture an electron from the conduction-band bottom, which frees 3.04 eV. The atoms then move, by 2.1 amu^½ Å in mass-weighted distance, and give 0.68 eV to phonons, so the emission peaks at 2.36 eV. Of that relaxation, 0.25 eV is the correction for the cell's size, mostly for the ions' polarisation beyond it. The motion and its forces are only those within the cell. By the forces that set off that motion, the phonons' mean energy is 65 meV, and so the Huang–Rhys factor is 10. That makes the band 0.50 eV wide at half its height in the cold, and 0.54 eV at 300 K. The two states' parabolas cross 2.1 eV up, which is the classical barrier to capture without light. Any error in HSE06's gap passes into these energies. Stiff modes rule the phonons' mean energy, so the Huang–Rhys factor is a lower bound. The electron is taken from its band's edge, though by this method it first traps itself in this crystal, by 0.88 eV, which would lower the zero-phonon line by as much. In our tests in GaN, this method's emission peaks were 0.15 to 0.9 eV too low.", "These further numbers aren't settled. A state at a charge of +2 isn't counted, since this method can't put a further, loosely held hole on the same footing as the trapped first one. If it is counted, then by r²SCAN's own states, at +2, +1, 0 and −2, without the trapped one, (+2/0) lies 0.14 eV above the valence-band top, and (0/−2) lies 0.31 eV above the valence-band top. A carrier in a wide orbital is counted from its band edge there, and moves with it from r²SCAN to HSE06. The energy of so spread a hole depends on the cell. At its one k-point, the perfect crystal's highest filled level lies 0.08 eV below the valence-band top.", "With the Fermi level at the conduction-band bottom, Pd on Ba's site and a distant vacancy of Pd together cost 0.7 eV less, so there this vacancy may turn into such a pair. By this method a hole also traps itself in the perfect crystal, by 0.41 eV, so no more than the rest of its depth binds it to the defect.", "These numbers aren't settled, and are only for information. With the Fermi level at the valence-band top, the formation energy came out at 3.66 eV or less at a charge of 0. A bound isn't a run's energy, but that of the next charge with a weakly bound carrier added.", "O₂ is taken as no richer than at 1000 K and 1 bar, and all else is at 0 K. With the Fermi level less than 1.60 eV below the conduction-band bottom its energy is below zero, so it would form until it had pushed the Fermi level back."]}, "run_times": {"this_property": ["Our DFT code, r²SCAN single point (18 atoms, 36 k-points): 13 s on 4 vCPUs (Intel Xeon).", "Our DFT code, HSE06 single point with band energies (18 atoms, 36 k-points, bands at 6 k-points): 2.6 min on 16 vCPUs (Intel Xeon).", "Our DFT code, r²SCAN single point with band energies (18 atoms, 5×5×5 k-mesh, bands at 4 k-points): 21 s on 4 vCPUs (Intel Xeon).", "Our DFT code, r²SCAN DFPT Γ-point phonons, permittivity and Born charges with their ground state (18 atoms, 54 k-points, 96-point k-mesh for the field's response in a reduced basis): 4.4 min on 16 vCPUs (AMD EPYC).", "pydefect, finite-size charge corrections, 29 runs: 1 to 4 s each on 4 vCPUs, summing to 71 s.", "Its runs, timed or not, include those on the perfect crystal, and any on an element, but not those behind its hull of competing phases."]}}